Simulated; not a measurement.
{"formula": "Ca2CoAgN", "space_group": "P4/mmm", "property": "plasma frequency and Fermi velocity", "method": {"name": "r²SCAN", "program": "The DFT code and BoltzTraP2 26.3.1", "known_error": "In our tests on 28 metals, its plasma frequencies missed the measured ones by 13% in the median and were mostly too high, most of all in the magnets Fe and FeSn, at 1.7 and 2.6 times the measured."}, "notes": ["BoltzTraP2 interpolated the bands from 275 irreducible k-points. The sums over the Fermi surface are at 300 K, without spin–orbit coupling. The plasma frequency is Drude's, unscreened. All electrons are taken to have one mean free path λ, which isn't calculated. Correlations that make electrons heavier are left out.", "These are the figures of the magnetic order that is given, and can change much with that order.", "The remaining notes are on the crystal's structure and ground state.", "r²SCAN can give a metal moments that are too large, or that the real one lacks, and can choose the wrong order.", "r²SCAN puts the magnetic metals Cr, Fe and Co too low in energy beside many of their compounds, so this crystal's energy above the hull may be too high."], "values": {"plasma_frequency_eV": 3.32, "rms_fermi_velocity_1e5_m_per_s": 4.39, "resistivity_times_mean_free_path_1e-16_ohm_m2": 20.8, "lowest_plasma_frequency_eV": 3.14, "highest_plasma_frequency_eV": 3.64, "resistivity_times_mean_free_path_along_best_axis_1e-16_ohm_m2": 20.8, "resistivity_times_mean_free_path_along_worst_axis_1e-16_ohm_m2": 20.9}, "structure": {"cell": {"a": 5.062, "c": 3.553}, "sites": [["Ca", "2e", 0, 0.5, 0.5], ["Co", "1a", 0, 0, 0], ["Ag", "1c", 0.5, 0.5, 0], ["N", "1b", 0, 0, 0.5]], "relaxed_in": "r²SCAN", "starting_structure": "a calculated one from the Alexandria database"}, "ground_state": {"method": "r²SCAN", "program": "dft", "energy_above_hull_meV_per_atom": 57, "magnetic_order": "antiferromagnetic"}, "notes_on_the_results": {"notes": ["The plasma frequency is 3.14 eV in the ab plane and 3.64 along c, with a root mean square of 3.32. On their own k-mesh, these sums have 0.40 states per eV and atom at the Fermi level.", "The resistivity times λ is 20.8 × 10⁻¹⁶ Ω m² in the ab plane and 20.9 along c, with a harmonic mean of 20.8."]}, "run_times": {"this_property": ["r²SCAN single point with band energies, 5 runs (10 atoms, 490 k-points, spin-polarised): from 17 s (bands at 50 k-points) to 30 s (bands at 320 k-points) on 16 vCPUs (AMD EPYC), summing to 1.8 min.", "BoltzTraP2, band interpolation and Boltzmann transport, 3 runs (10 atoms, 10 bands): from 4 s (50 irreducible k-points) to 5 s (275 irreducible k-points) on 4 vCPUs (AMD EPYC), summing to 14 s.", "Together these used 30 vCPU-minutes."]}}